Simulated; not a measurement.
{"formula": "Ag3P2S8", "space_group": "P-3m1", "property": "electric field gradients and quadrupole couplings", "method": {"name": "r²SCAN+rVV10", "program": "dft", "known_error": "In our tests on 74 crystals, none a known magnet or with a U, 83 quadrupole couplings lay typically 10% from the measured ones, but small ones can be far off, and in four salts with nearly degenerate d orbitals Fe's Mössbauer splittings were mostly 1.6 to 3 times too large."}, "notes": ["The gradients are for atoms at rest. Vzz is the tensor's principal value of largest size. A coupling is the size of eQVzz/h, for the isotope's tabulated quadrupole moment Q (Stone, IAEA, INDC(NDS)-0833, 2021). A site's number counts its element's sites in the structure's order.", "The gradients are those of the magnetic state, whose order, uneven filling of the orbitals or slight distortion can give a site a gradient or an asymmetry that the structure's symmetry forbids. Where it makes a site's atoms differ, the largest is given. An NQR line leaves out the hyperfine field of that order, which would split it.", "The remaining notes are on the crystal's structure and ground state.", "r²SCAN+rVV10 can give a metal moments that are too large, or that the real one lacks, and can choose the wrong order."], "caution": "Some of these results are doubtful; see the notes after them.", "values": {"sites": {"Ag": {"Vzz_1e21_V_per_m2": -0.7, "asymmetry": 0.35}, "P": {"Vzz_1e21_V_per_m2": -2.53, "asymmetry": 0.0}, "S1": {"Vzz_1e21_V_per_m2": 16.5, "asymmetry": 0.0, "Vzz_axis": "along c (towards a neighbouring P)", "isotope": "33S", "quadrupole_coupling_size_MHz": 27.7, "highest_NQR_line_MHz": 13.9}, "S2": {"Vzz_1e21_V_per_m2": 12.4, "asymmetry": 0.27, "Vzz_axis": "towards a neighbouring P", "isotope": "33S", "quadrupole_coupling_size_MHz": 20.8, "highest_NQR_line_MHz": 10.5}}}, "structure": {"cell": {"a": 7.791, "c": 6.083}, "sites": [["Ag", "3e", 0.5, 0, 0], ["P", "2d", "1/3", "2/3", 0.3738], ["S", "2d", "1/3", "2/3", 0.6972], ["S", "6i", 0.1923, 0.8077, 0.2376]], "relaxed_in": "r²SCAN+rVV10", "starting_structure": "a calculated one from the Open Quantum Materials Database"}, "ground_state": {"method": "r²SCAN+rVV10", "program": "dft", "energy_above_hull_meV_per_atom": 95, "magnetic_order": "ferromagnetic", "kind_of_order_is_decided_in_this_method": false}, "notes_on_the_results": {"notes": ["By Löwdin's projections, S1's p orbital along the axis of Vzz holds 1.21 electrons, and the two across it 1.73 each on average; S2's p orbital along the axis of Vzz holds 1.23 electrons, and the two across it 1.64 each on average. These counts move charge from anions to cations, so they compare only between sites with like neighbours, and to about 0.03 electron. In our tests such counts followed large changes of a gradient, but not always those of about 10%.", "At Ag and P, a coarser mesh of k-points may change the gradient by up to a quarter, or by 0.04 × 10²¹ V/m² where it is small.", "The remaining notes are on the crystal's structure and ground state.", "The crystal's relaxation moved far from the starting structure.", "The crystal's strongest bonds, judged by their lengths, formed layers before its relaxation, and now form a three-dimensional network.", "The magnetic order is undecided, since the lowest states are too close to rank with confidence.", "The ground state's bands, in r²SCAN+rVV10, touch or overlap only slightly, and that functional can close a real gap."]}, "run_times": {"this_property": ["r²SCAN+rVV10 single point with electric field gradients, 2 runs (13 atoms, spin-polarised): 30 s (384 k-points) and 40 s (704 k-points) on 16 vCPUs (AMD EPYC).", "r²SCAN+rVV10 single point (13 atoms, 384 k-points, spin-polarised): 34 s on 16 vCPUs (AMD EPYC).", "Together these used 28 vCPU-minutes."]}}